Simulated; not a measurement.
{"formula": "Na3Ce2AcS6", "space_group": "C2/m", "property": "relaxed structure and formation energy", "method": {"name": "r²SCAN+rVV10", "program": "dft", "known_error": "On compounds with a large volume per atom in our tests, it missed measured formation enthalpies by 0.06 eV per atom and volumes by 1.7% on average."}, "notes": ["A learned potential took the relaxation's first steps, and DFT finished it. No distortion of lower symmetry was looked for, except any that an order of spins or orbitals brings, so the crystal may be unstable against one.", "The values with spin–orbit coupling rest on a further run, with no atom moved and the spins started along c. All the others leave it out.", "The hull is built from a list of measured and predicted phases of these elements, in the same method. Most of those were relaxed by a learned potential and then loosely by DFT, which in a few left the potential's cell as it was.", "A label such as Na1 counts that element's sites, in the structure's order.", "The formation energy is relative to bcc Na, fcc Ce, fcc Ac and orthorhombic S₈.", "Our list of phases has no other structure of this formula, so none was compared.", "r²SCAN leaves the 4f electron of trivalent Ce at the Fermi level, which can make an insulator a metal. A partly filled 4f shell has several states in r²SCAN, and a calculation can end in one that is up to 0.1 eV per atom above the lowest.", "Actinium has no stable isotope, so this crystal is radioactive.", "r²SCAN+rVV10 can choose the wrong magnetic order, or give one to a crystal that really has none.", "The moment on Ce is the spin alone, without the orbital moment, which opposes the spin and is usually larger."], "caution": "Some of these results are doubtful; see the notes after them.", "values": {"formation_energy_eV_per_atom": -2.082, "energy_above_hull_meV_per_atom": 6, "cohesive_energy_eV_per_atom": 4.95, "band_gap_eV": 0.96, "gap_is_direct": true, "least_direct_gap_eV": 0.96, "density_g_per_cm3": 4.2, "volume_Å3_per_atom": 25.31, "magnetic_order": "antiferromagnetic", "kind_of_order_is_decided_in_this_method": false, "net_moment_μB_per_formula_unit": 0.0, "formation_energy_with_spin_orbit_eV_per_atom": -2.08, "band_gap_with_spin_orbit_eV": 0.92, "dimensions_of_bonding": 3, "is_polar": false, "nearest_neighbours_Å": {"Ce–S": 2.87, "Na–S": 2.9, "Ac–S": 2.96}, "neighbours": {"Na1": "6 S (2 at 2.91 and 4 at 3.01 Å) [NaS₆ octahedron]", "Na2": "6 S (2 at 2.90 and 4 at 3.01 Å) [NaS₆ octahedron]", "Ce": "6 S (4 at 2.87 and 2 at 2.88 Å) [CeS₆ octahedron, angles 85 to 93°]", "Ac": "6 S (4 at 2.96 and 2 at 2.97 Å) [AcS₆ octahedron, angles 85 to 95°]", "S1": "2 Ce at 2.88 Å, 3 Na (1 at 2.91 and 2 at 3.01 Å) and 1 Ac at 2.97 Å", "S2": "2 Ce at 2.87 Å, 3 Na (1 at 2.90 and 2 at 3.01 Å) and 1 Ac at 2.96 Å"}, "lowest_mixture_of_other_formulas": [{"formula": "NaCeS2", "space_group": "R-3m", "share_of_atoms": 0.667, "formation_energy_eV_per_atom": -2.076, "structure_is_from": "the Materials Project"}, {"formula": "NaAcS2", "space_group": "I4_1/amd", "share_of_atoms": 0.333, "formation_energy_eV_per_atom": -2.11, "structure_is_by_analogy": true}], "energy_above_that_mixture_meV_per_atom": 6}, "structure": {"cell": {"a": 7.305, "b": 12.659, "c": 7.005, "beta": 110.35}, "sites": [["Na", "2a", 0, 0, 0], ["Na", "4g", 0, 0.332, 0], ["Ce", "4h", 0, 0.1666, 0.5], ["Ac", "2d", 0, 0.5, 0.5], ["S", "4i", 0.2368, 0, 0.7417], ["S", "8j", 0.2485, 0.1719, 0.2611]], "relaxed_in": "r²SCAN+rVV10", "before_relaxation": {"source": "a calculated one from the Alexandria database", "space_group": "C2/m", "cell": {"a": 7.315, "b": 12.672, "c": 7.107, "beta": 110.09}, "sites": [["Na", "2a", 0, 0, 0], ["Na", "4g", 0, 0.3317, 0], ["Ce", "4h", 0, 0.1666, 0.5], ["Ac", "2d", 0, 0.5, 0.5], ["S", "4i", 0.2341, 0, 0.7367], ["S", "8j", 0.2495, 0.1725, 0.2661]]}}, "notes_on_the_results": {"notes": ["The lowest orders that were compared lie within 1 meV per magnetic atom of each other, so in this method the crystal would order only below about 10 K, if at all, unless other pairs of spins couple more strongly.", "Through its 6 S, each Na shares edges with 6 Na, 4 Ce and 2 Ac, and corners with 4 Ce and 2 Ac. Through its 6 S, Ce shares edges with 6 Na, 3 Ce and 3 Ac, and corners with 6 Na. Through its 6 S, Ac shares edges with 6 Na and 6 Ce, and corners with 6 Na.", "The magnetic order is undecided, since the lowest states are too close to rank with confidence.", "The gap depends on the order: in r²SCAN+rVV10 and on the same k-points, another state, with a net moment of 2.0 μB per formula unit, has a gap that is 0.11 eV narrower.", "The band gap is direct, at the zone-boundary point k = (0, 1, 0). The valence bands are as high at Γ, to within 0.01 eV. Here k is in the reciprocal axes of the conventional cell.", "Beside the open 4f shell of trivalent Ce, the gap in r²SCAN+rVV10 usually opens at the 4f levels, and one of this size was typically a third of HSE06's in our tests."]}, "run_times": {"relaxation_and_ground_state": ["The learned potential PET-MAD, first guess at the structure, which DFT may not use (12 atoms): 10 s on 4 vCPUs (AMD EPYC).", "r²SCAN+rVV10 single point, 2 runs (12 atoms): 47 s (4×4×4 k-mesh, light settings) and 2.2 min (36 k-points, spin-polarised) on 4 vCPUs (Intel Xeon).", "r²SCAN+rVV10 single point, 15 runs (spin-polarised): from 19 s (12 atoms, 4×4×4 k-mesh, light settings) to 1.9 min (12 atoms, 135 k-points) on 16 vCPUs, summing to 12 min.", "r²SCAN+rVV10 relaxation (12 atoms, 4×4×4 k-mesh, spin-polarised, 6 steps): 3.8 min on 16 vCPUs (Intel Xeon).", "r²SCAN+rVV10 single point with band energies, 3 runs (12 atoms, spin-polarised): from 53 s (36 k-points, bands at 10 k-points) to 3.1 min (135 k-points, bands at 146 k-points) on 16 vCPUs, summing to 5.0 min.", "r²SCAN+rVV10+SOC single point with band energies (12 atoms, 36 k-points, bands at 10 k-points): 4.0 min on 16 vCPUs (Intel Xeon).", "Together these used 6.9 vCPU-hours."]}}